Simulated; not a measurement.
{"material": "amorphous Si₆₀Ta₃₄Al₆ oxynitride with 10% N", "family": "silicate, aluminate and oxynitride glasses", "design": {"Al": 6, "Mg": 0, "Sr": 0, "La": 0, "Y": 0, "Sc": 0, "Ta": 34, "Ti": 0, "nitrogen": 10}, "nominal_atomic_percent": {"Si": 19.75, "Ta": 11.19, "Al": 1.98, "O": 60.38, "N": 6.71}, "method": "A learned potential (a NEP fitted to r²SCAN) cooled 16 melts of about 401 atoms from 3796 K at 7 K/ps in LAMMPS. Anions were kept from pairing in the melts, and any percentage of N in the name is of the anions. The densities and neighbours are the potential's, at 300 K, over the 16 that stayed amorphous. The mean coordination counts the anions around a cation, which lie within 2.4 Å of Al, 2.1 Å of Si and 2.6 Å of Ta, or 0.1 Å more for nitrogen. The neighbours are counted in the same way. The rest are means over small cells, which the potential quenched faster. r²SCAN in the DFT code relaxed the atoms without spin, in a cell whose volume the potential had set, and HSE06 was run on the result. A gap lies between a cell's highest filled and lowest empty levels at Γ, so tail and defect states count. The formation energy is from the elements' crystals and O₂ and N₂ molecules, with no correction. The quench is many orders of magnitude faster than any real melt's, and the glass has no hydrogen or pores, so a deposited film may be denser or lighter. This composition may crystallise, unmix or lose nitrogen when it is really melted.", "check_against_measurements": {"summary": "This method's density was compared with 56 measurements on bulk silicate, aluminate and oxynitride glasses, of which 23 were new after the potential's last refit. It was 4% low on average and 11% low at worst, in the only glass with Ta, and a change between two glasses was off by 3.7% (root mean square). Only one glass had Ti, and every one with nitrogen also had Mg, Sr, Sc, Y or La. The number density is the same quantity over the known mean mass, so it has the same errors. No deposited film was compared, and nor was any gap, formation energy or coordination number.", "properties": {"density": {"bar": "met", "least_change_taken_as_resolved": "8%"}, "number density": {"bar": "met", "least_change_taken_as_resolved": "8%"}}}, "density_g_per_cm3": {"mean": 3.977, "standard_error": 0.019}, "atoms_per_nm3": {"mean": 64.843, "standard_error": 0.315}, "mean_coordination": {"mean": 4.357, "standard_error": 0.008}, "formation_energy_ev_per_atom": {"mean": -2.692, "standard_error": 0.019}, "r2scan_gap_ev": {"mean": 2.937, "standard_error": 0.181}, "hse06_gap_ev": {"mean": 3.914, "standard_error": 0.18}, "each_glass_density_g_per_cm3": [3.886, 3.934, 3.991, 3.879, 3.866, 4.019, 4.039, 3.948, 4.008, 3.926, 3.893, 4.018, 3.962, 4.053, 4.117, 4.094], "neighbours": {"Al": {"O": {"number": 3.742, "distance_angstrom": 1.778}, "N": {"number": 0.344, "distance_angstrom": 1.879}}, "Si": {"O": {"number": 3.583, "distance_angstrom": 1.628}, "N": {"number": 0.419, "distance_angstrom": 1.719}}, "Ta": {"O": {"number": 4.184, "distance_angstrom": 1.962}, "N": {"number": 0.846, "distance_angstrom": 1.993}}}, "small_cells": {"asked": 6, "relaxed": 6, "with_hse06": 6, "whose_relaxation_ended_early": 0, "with_crystalline_order": 0}, "run_times": ["a learned potential's quench at 7 K/ps in LAMMPS, 4 melts to a run, 4 runs (401 atoms): 3,564 to 4,106 s each on 4 vCPUs (AMD EPYC).", "a learned potential's quench of 6 small cells in LAMMPS (79 atoms): 267 s on 4 vCPUs (AMD EPYC).", "r²SCAN relaxation, 6 runs (79 to 82 atoms): 32 to 123 s each on 16 vCPUs (AMD EPYC, Intel Xeon).", "r²SCAN single point, 6 runs (79 to 82 atoms): 12 to 17 s each on 16 vCPUs (Intel Xeon).", "HSE06 single point, 6 runs (79 to 82 atoms): 28 to 49 s each on 16 vCPUs (Intel Xeon)."]}